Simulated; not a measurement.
{"material": "amorphous Al₃O₃N", "defect": "Ga in place of Al", "method": "These results are calculated by density functional theory, in the hybrid HSE06 unless a key names another functional. The film is modelled by 6 periodic cells, with no surface, which were chosen from 12 for a low energy and a wide gap. First the learned potential PET-MAD-S 1.6 quenched them from the melt at about 60 K/ps, with springs to keep hot anions from pairing. r²SCAN then aged each by keeping whichever of over 100 local disturbances lowered it, and r²SCAN+rVV10 relaxed it to zero stress. Plain r²SCAN then relaxed its atoms once more. Each site is a random Al atom of a cell. The film only relaxes about the defect, and isn't melted or annealed with it, so an impurity that was there during growth may be bonded otherwise. Our plane-wave PAW DFT code relaxed each charge at fixed volume and spin, first in r²SCAN (500 eV) from distorted starts and from the neighbouring charges' structures, and then in HSE06 (450 eV) from the best of those, at the k-point (¼, ¼, ¼), with Γ too for the band edges. Spin–orbit coupling and zero-point motion are left out. Charged cells have Kumagai and Oba's correction, and vertical levels that of Gake et al., both in our own code, with the film's dielectric constants from perturbation theory in r²SCAN, at Γ in one to three of its cells.", "known_error": "In our tests, mostly on vacancies, H and main-group guests in oxides and nitrides, a site's thermodynamic level in HSE06 moved by 0.05 eV in VASP at the same structures (root mean square), by 0.2 in a cell four times as large, and by 0.2 with 60% more starts, which moved a mean of six sites by 0.1. Most hardly moved, and a few by 1 eV or more. Those starts moved HSE06's vertical levels by 0.4 eV, and formation energies in both HSE06 and r²SCAN by 0.2, apart from two sites in Si₃N₄. Where we compared them, HSE06's gaps of such cells lay from about 1.5 eV under measured ones (SiO₂ and AlN) to about 1 over (Nb₂O₅), so whether a level near an edge is in a real film's gap isn't settled.", "check_against_measurements": "We found no measured level of an identified defect in an amorphous nitride. In HSE06, eleven vertical levels in amorphous oxides were 0.9 eV from measured absorption, photoemission and detrapping energies (root mean square), which misses our bar of 0.6, though an absorption also has the attraction that these leave out. The error in a change was 1.2 eV, against 2.1 for predicting none. HSE06's thermodynamic levels in two silicate glasses failed against redox potentials in melts: under 80% of pairs were in order, and changes were worse than predicting none. A melt compensates each charge and these cells don't, and the errors follow the defect's charge, by about 1 eV for each unit.", "definitions": "A level is the Fermi level at which two relaxed charges are equal in energy, whatever barrier lies between them. A vertical level keeps the atoms of its first charge, and has no attraction between electron and hole. Each method's edges are its own highest filled and lowest empty levels of the same cell with nothing added. They can be tail states, and they and the film's own traps can lie on the miscoordinated atoms that a fast quench leaves. U is the level at which a charge gains an electron less that at which it loses one. It is given only at sites where every carrier is on or beside the defect, and the spin on the Ga changes in both steps with no bond between anions made or broken, so its mean needn't be the difference of the mean levels. A carrier counts as spread if under about half of it lies in a sphere of 15 atoms' volume. So small a cell can't hold a shallow, hydrogen-like state. A state with no unpaired electron is spin-restricted. Each method has its own state of each charge, which is the lowest that it found, except that one with a spread carrier has to be 0.7 eV lower to count, and one with a carrier trapped elsewhere 0.5 eV. Charges that weren't tried can be lower, as the film itself can trap further carriers. A bond is any contact within 0.45 Å of the covalent radii's sum that no third atom bridges at over 80°. Formation energies have the Fermi level at the method's own valence edge, and exchange atoms with α-Ga and fcc Al. They leave out what the glass itself gained, where undoing the defect shows a gain. If the Ga held all the change, its formal valence would be the charge plus 3. An atom's spin or share is that in its Voronoi cell.", "charges_tried": ["+1", "0", "−1", "−2"], "site": "4 of 6", "place_angstrom": [4.5, 5.79, 6.05], "bonds_of_the_Al_that_was_there_in_r2scan": "O at 1.71, O at 1.74, N at 1.80, O at 1.90 Å", "the_host_cells_atoms_by_number_of_bonds_in_r2scan": {"Al": {"4": 29, "5": 16, "6": 3}, "N": {"4": 16}, "O": {"2": 1, "3": 42, "4": 5}}, "structure_before_relaxing_made_from_the_r2scan_host": {"lattice_angstrom": [[10.867, 0.032, 0.323], [0.03, 10.801, -0.168], [0.323, -0.176, 10.201]], "positions_angstrom": {"Al1": [8.42, 8.91, 3.01], "Al2": [0.63, 2.0, 0.18], "Al3": [10.52, 3.15, 3.04], "Al4": [3.74, 2.81, 6.39], "Al5": [0.48, 2.15, 5.44], "Al6": [8.41, 2.18, 0.56], "Al7": [3.02, 9.29, 7.43], "Al8": [0.79, 8.42, 1.9], "Al9": [9.64, 0.37, 3.91], "Al10": [4.62, 0.62, 4.37], "Al11": [5.89, 6.24, 8.7], "Al12": [7.12, 0.66, 9.19], "Al13": [9.98, 8.2, 4.77], "Al14": [3.56, 6.54, 3.0], "Al15": [8.2, 8.59, 8.22], "Al16": [5.69, 3.24, 8.76], "Al17": [5.46, 9.63, 2.67], "Al18": [10.38, 7.27, 10.14], "Al19": [1.35, 10.23, -0.14], "Al20": [2.68, 3.59, 2.05], "Al21": [10.77, 0.24, 8.13], "Al22": [1.92, 7.55, 5.52], "Al23": [1.2, 6.35, 7.61], "Al24": [5.73, 9.75, 7.4], "Al25": [9.29, 10.25, 0.43], "Al26": [5.04, 4.09, 3.75], "Al27": [6.62, 2.37, 5.86], "Al28": [2.7, 4.02, 9.02], "Al29": [7.94, 3.29, 3.18], "Al30": [1.66, 10.26, 5.07], "Al31": [8.18, 10.51, 6.19], "Al32": [10.55, 4.17, 10.3], "Al33": [7.48, 7.21, 5.86], "Al34": [1.64, 0.78, 2.92], "Al35": [6.42, 7.04, 2.78], "Al36": [2.02, 4.36, 4.89], "Al37": [6.06, 8.9, 0.35], "Al38": [4.64, 8.32, 5.11], "Al39": [8.88, 5.59, 8.17], "Al40": [1.63, 6.01, 0.58], "Al41": [3.98, 1.18, 9.07], "Al42": [7.18, 4.75, 0.64], "Al43": [5.55, 2.03, 1.54], "Al44": [8.78, 2.62, 7.37], "Al45": [3.51, 8.38, 0.39], "Al46": [9.34, 6.14, 2.41], "Al47": [10.34, 5.14, 5.7], "N48": [0.23, 3.69, 4.44], "N49": [5.63, 1.62, 9.89], "N50": [10.05, 7.76, 2.96], "N51": [3.91, 2.9, 8.22], "N52": [7.1, 3.12, 1.54], "N53": [10.97, 0.22, 9.98], "N54": [10.61, 5.93, 0.98], "N55": [6.92, 8.76, 1.93], "N56": [2.43, 7.35, 1.59], "N57": [1.17, 5.76, 5.88], "N58": [7.54, 6.77, 7.94], "N59": [4.01, 4.24, 5.27], "N60": [8.91, 9.77, 4.66], "N61": [9.94, 2.92, 1.15], "N62": [0.44, 0.64, 4.34], "N63": [1.34, 2.36, 2.03], "O64": [7.81, 0.49, 0.48], "O65": [2.09, 2.67, 5.9], "O66": [2.11, 5.72, 8.95], "O67": [8.9, 4.61, 9.66], "O68": [4.2, 10.71, 7.72], "O69": [7.63, 6.11, 1.67], "O70": [6.78, 3.27, 7.34], "O71": [4.57, 9.62, 1.08], "O72": [3.02, 9.17, 5.45], "O73": [9.3, 10.03, 7.61], "O74": [10.4, 6.51, 8.54], "O75": [9.11, 2.01, 3.49], "O76": [2.49, 4.97, 3.18], "O77": [5.52, 0.72, 2.81], "O78": [7.65, 7.43, 4.01], "O79": [5.82, 6.76, 5.47], "O80": [5.45, 9.88, 4.54], "O81": [2.95, 9.04, 9.32], "O82": [6.18, 4.7, 9.68], "O83": [9.08, 8.48, 9.84], "O84": [1.08, 3.29, 9.18], "O85": [6.74, 9.51, 9.01], "O86": [9.31, 4.34, 6.97], "O87": [0.32, 8.61, 0.16], "O88": [7.3, 8.9, 6.58], "O89": [1.45, 10.5, 6.86], "O90": [1.86, 7.89, 7.26], "O91": [5.19, 5.62, 2.85], "O92": [9.16, 4.6, 3.26], "O93": [9.42, 10.27, 2.18], "O94": [5.35, 7.35, 9.99], "O95": [3.42, 6.83, 4.88], "O96": [2.98, 11.21, 3.88], "O97": [8.21, 1.59, 5.94], "O98": [1.47, 10.12, 1.73], "O99": [6.74, 0.4, 7.42], "O100": [2.67, 4.52, 0.56], "O101": [4.75, 7.98, 3.2], "O102": [4.67, 8.42, 7.0], "O103": [4.6, 5.6, 7.75], "O104": [4.98, 1.72, 5.66], "O105": [6.62, 3.4, 4.35], "O106": [4.33, 3.03, 2.46], "O107": [2.53, 0.9, 10.01], "O108": [0.8, 8.6, 4.63], "O109": [8.37, 2.02, 8.99], "O110": [9.38, 6.77, 5.74], "O111": [10.42, 1.8, 7.26], "Ga112": [4.5, 5.79, 6.05]}}, "gap_in_hse06_ev": 4.61, "gap_in_r2scan_ev": 3.72, "levels": [{"charges": "+1/0", "above_valence_edge_in_hse06_ev": 0.59, "below_conduction_edge_in_hse06_ev": 4.02, "above_valence_edge_in_r2scan_ev": 0.07, "notes_on_hse06": ["Here a carrier lies mainly on the film's atoms beyond the defect's first neighbours at charge +1, in a trap that the film has anyway or that the defect made."]}, {"charges": "0/−1", "above_valence_edge_in_hse06_ev": 4.72, "below_conduction_edge_in_hse06_ev": -0.12, "above_valence_edge_in_r2scan_ev": 3.95, "notes_on_hse06": ["Here it lies above the conduction edge, so charge −1 is at best metastable."]}, {"charges": "−1/−2", "above_valence_edge_in_hse06_ev": 2.43, "below_conduction_edge_in_hse06_ev": 2.18, "above_valence_edge_in_r2scan_ev": 1.76}, {"charges": "0/−2", "above_valence_edge_in_hse06_ev": 3.57, "below_conduction_edge_in_hse06_ev": 1.03, "above_valence_edge_in_r2scan_ev": 2.86}], "vertical_levels": [{"from_charge": "−1", "to_charge": "0", "above_valence_edge_in_hse06_ev": 2.41, "below_conduction_edge_in_hse06_ev": 2.2}, {"from_charge": "−1", "to_charge": "−2", "above_valence_edge_in_hse06_ev": 5.21, "below_conduction_edge_in_hse06_ev": -0.61, "notes_on_hse06": ["Here it lies within the conduction band."]}, {"from_charge": "−2", "to_charge": "−1", "above_valence_edge_in_hse06_ev": 0.61, "below_conduction_edge_in_hse06_ev": 3.99}], "u_by_charge_in_hse06_ev": {"−1": -2.29}, "gained_by_the_glass_itself_in_hse06_ev": 0.18, "gained_by_the_glass_itself_in_r2scan_ev": 0.24, "states_in_hse06": [{"charge": "+1", "unpaired_electrons": 1, "carriers": "some trapped elsewhere in the film", "lowest_of_the_charges_tried_at_fermi_levels": "below 0.59 eV", "formation_energy_in_r2scan_ev": 2.66, "correction_included_in_hse06_ev": 0.3, "bonds_of_the_added_Ga": "O at 1.79, O at 1.88, N at 1.89, O at 1.98 Å", "atoms_with_most_spin": [{"atom": "N57", "spin": 0.63, "from_the_added_atom_angstrom": 3.2, "bonds": "Al at 1.89, Al at 1.93, Al at 2.07, Al at 2.33 Å"}, {"atom": "N48", "spin": 0.22, "from_the_added_atom_angstrom": 4.5, "bonds": "Al at 1.82, Al at 1.85, Al at 1.97, Al at 2.00 Å"}], "other_minima": [{"uncorrected_energy_over_this_in_hse06_ev": 0.13, "unpaired_electrons": 1}], "unpaired_electrons_tried_in_either_method": [1], "starts": {"HSE06": 3, "r²SCAN": 12}, "largest_force_ev_per_angstrom": 0.035, "relaxed_positions_of_atoms_that_moved_over_0.15_angstrom": {"Al1": [8.41, 9.15, 2.86], "Al4": [3.68, 2.66, 6.34], "Al8": [0.73, 8.54, 2.16], "Al10": [4.75, 0.72, 4.26], "Al11": [6.05, 6.18, 8.69], "Al13": [9.79, 8.15, 4.71], "Al14": [3.46, 6.64, 2.93], "Al16": [5.79, 3.1, 8.75], "Al18": [10.8, 7.26, 10.03], "Al20": [2.73, 3.66, 1.85], "Al22": [1.92, 7.89, 5.26], "Al25": [9.51, 10.15, 0.46], "Al28": [2.72, 3.95, 8.84], "Al30": [2.02, 10.89, 5.28], "Al33": [7.21, 7.07, 6.25], "Al35": [6.24, 7.02, 2.94], "Al36": [1.93, 4.66, 4.58], "Al38": [4.67, 8.41, 4.98], "Al47": [10.0, 5.13, 5.41], "N48": [0.37, 3.66, 4.55], "N50": [9.68, 7.8, 2.92], "N55": [6.85, 8.64, 2.02], "N57": [0.84, 5.85, 5.58], "N58": [7.69, 6.8, 8.12], "N59": [3.7, 4.11, 5.13], "O64": [7.94, 0.39, 0.47], "O65": [2.18, 1.84, 6.12], "O66": [1.7, 6.63, 9.3], "O69": [7.5, 5.95, 1.91], "O72": [2.97, 9.36, 5.27], "O74": [10.48, 6.37, 8.44], "O75": [9.17, 2.12, 3.6], "O76": [2.39, 5.08, 2.92], "O78": [6.3, 7.24, 4.73], "O79": [5.59, 5.91, 7.01], "O83": [9.31, 8.43, 9.79], "O87": [0.19, 8.85, 0.41], "O89": [1.44, 10.38, 6.96], "O90": [1.89, 7.83, 6.99], "O91": [5.02, 5.66, 2.88], "O92": [9.24, 4.72, 3.56], "O93": [9.45, 10.46, 2.23], "O94": [5.26, 7.27, 9.88], "O96": [3.1, 11.48, 3.81], "O100": [2.66, 4.65, 0.35], "O101": [4.57, 8.07, 3.12], "O102": [4.65, 8.44, 6.82], "O103": [2.71, 5.15, 7.53], "O108": [0.71, 8.36, 4.13], "O110": [9.0, 6.76, 5.59], "Ga112": [4.0, 5.61, 6.25]}}, {"charge": "0", "unpaired_electrons": 0, "lowest_of_the_charges_tried_at_fermi_levels": "above 0.59 eV and below 3.57 eV", "formation_energy_in_r2scan_ev": 2.73, "bonds_of_the_added_Ga": "O at 1.80, O at 1.88, N at 1.89, O at 1.95 Å", "unpaired_electrons_tried_in_either_method": [0], "starts": {"HSE06": 1, "r²SCAN": 13}, "largest_force_ev_per_angstrom": 0.03, "relaxed_positions_of_atoms_that_moved_over_0.15_angstrom": {"Al1": [8.42, 9.1, 2.87], "Al4": [3.66, 2.65, 6.34], "Al8": [0.75, 8.55, 2.19], "Al10": [4.73, 0.71, 4.26], "Al11": [6.05, 6.18, 8.68], "Al13": [9.82, 8.12, 4.71], "Al15": [8.32, 8.6, 8.31], "Al16": [5.79, 3.09, 8.74], "Al18": [10.83, 7.26, 10.04], "Al20": [2.69, 3.67, 1.89], "Al22": [1.82, 7.73, 5.33], "Al23": [1.36, 6.32, 7.55], "Al25": [9.52, 10.14, 0.46], "Al28": [2.73, 3.96, 8.87], "Al30": [1.99, 10.85, 5.27], "Al33": [7.24, 7.06, 6.24], "Al35": [6.24, 7.01, 2.94], "Al36": [1.85, 4.67, 4.64], "Al37": [6.02, 8.74, 0.35], "Al38": [4.6, 8.42, 4.99], "Al40": [1.57, 6.09, 0.71], "Al47": [10.19, 5.17, 5.61], "N50": [9.67, 7.75, 2.93], "N55": [6.85, 8.65, 2.02], "N57": [0.97, 6.0, 5.62], "N58": [7.7, 6.8, 8.13], "N59": [3.67, 4.1, 5.15], "O64": [7.95, 0.38, 0.46], "O65": [2.16, 1.84, 6.08], "O66": [1.72, 6.64, 9.33], "O69": [7.47, 5.97, 1.87], "O72": [2.93, 9.31, 5.29], "O74": [10.51, 6.37, 8.46], "O76": [2.38, 5.08, 2.97], "O78": [6.37, 7.22, 4.71], "O79": [5.6, 5.91, 7.0], "O83": [9.32, 8.43, 9.79], "O87": [0.2, 8.84, 0.43], "O90": [1.93, 7.89, 7.08], "O91": [5.01, 5.64, 2.89], "O93": [9.45, 10.42, 2.23], "O94": [5.26, 7.26, 9.87], "O96": [3.08, 11.45, 3.8], "O100": [2.66, 4.65, 0.39], "O101": [4.58, 8.06, 3.12], "O102": [4.67, 8.44, 6.83], "O103": [2.76, 5.18, 7.59], "O108": [0.72, 8.42, 4.12], "O110": [9.06, 6.73, 5.62], "Ga112": [4.0, 5.61, 6.24]}}, {"charge": "−1", "unpaired_electrons": 1, "carriers": "on or beside the defect", "formation_energy_in_r2scan_ev": 6.69, "correction_included_in_hse06_ev": 0.08, "bonds_of_the_added_Ga": "O at 1.90, N at 1.96, O at 2.14, O at 2.23 Å", "atoms_with_most_spin": [{"atom": "Ga112", "spin": 0.42}, {"atom": "O103", "spin": 0.13, "from_the_added_atom_angstrom": 2.2, "bonds": "Al at 1.74, Al at 1.77, Ga at 2.23 Å"}, {"atom": "O79", "spin": 0.13, "from_the_added_atom_angstrom": 1.9, "bonds": "Al at 1.80, Ga at 1.90, Al at 1.92 Å"}], "unpaired_electrons_tried_in_either_method": [1], "starts": {"HSE06": 1, "r²SCAN": 18}, "largest_force_ev_per_angstrom": 0.014, "relaxed_positions_of_atoms_that_moved_over_0.15_angstrom": {"Al1": [8.44, 9.1, 2.88], "Al8": [0.77, 8.55, 2.16], "Al10": [4.73, 0.73, 4.26], "Al11": [6.04, 6.19, 8.59], "Al14": [3.46, 6.65, 2.94], "Al15": [8.33, 8.6, 8.31], "Al18": [10.84, 7.25, 9.99], "Al20": [2.69, 3.68, 1.89], "Al22": [1.83, 7.77, 5.27], "Al23": [1.29, 6.27, 7.44], "Al25": [9.51, 10.15, 0.46], "Al28": [2.61, 3.89, 8.82], "Al30": [2.0, 10.86, 5.27], "Al33": [7.22, 7.05, 6.21], "Al35": [6.24, 7.04, 2.91], "Al36": [1.87, 4.76, 4.68], "Al37": [6.05, 8.74, 0.32], "Al38": [4.63, 8.4, 4.95], "Al47": [10.13, 5.18, 5.49], "N48": [0.35, 3.67, 4.53], "N50": [9.71, 7.76, 2.93], "N57": [0.84, 6.13, 5.45], "N58": [7.71, 6.83, 8.17], "N59": [3.7, 4.19, 5.16], "O64": [7.94, 0.39, 0.48], "O65": [2.18, 1.82, 6.08], "O66": [1.73, 6.56, 9.24], "O69": [7.5, 5.98, 1.86], "O71": [4.58, 9.56, 0.94], "O72": [2.96, 9.35, 5.33], "O74": [10.48, 6.42, 8.4], "O76": [2.39, 5.09, 2.95], "O78": [6.36, 7.32, 4.66], "O79": [5.86, 5.86, 6.82], "O80": [5.43, 9.96, 4.4], "O83": [9.34, 8.45, 9.79], "O87": [0.23, 8.82, 0.4], "O89": [1.43, 10.4, 6.97], "O90": [1.95, 7.84, 7.03], "O91": [5.03, 5.67, 2.86], "O92": [9.23, 4.68, 3.47], "O93": [9.46, 10.42, 2.23], "O94": [5.28, 7.27, 9.83], "O96": [3.09, 11.44, 3.79], "O100": [2.61, 4.61, 0.35], "O101": [4.59, 8.09, 3.06], "O102": [4.71, 8.42, 6.8], "O103": [2.23, 4.77, 7.37], "O108": [0.76, 8.53, 4.07], "O110": [9.0, 6.75, 5.59], "Ga112": [4.02, 5.68, 6.4]}}, {"charge": "−2", "unpaired_electrons": 0, "carriers": "on or beside the defect", "lowest_of_the_charges_tried_at_fermi_levels": "above 3.57 eV", "formation_energy_in_r2scan_ev": 8.44, "correction_included_in_hse06_ev": 0.49, "bonds_of_the_added_Ga": "O at 1.88, N at 1.94, Al at 2.53 Å", "unpaired_electrons_tried_in_either_method": [0, 2], "starts": {"HSE06": 1, "r²SCAN": 43}, "largest_force_ev_per_angstrom": 0.024, "relaxed_positions_of_atoms_that_moved_over_0.15_angstrom": {"Al3": [10.69, 3.08, 3.17], "Al5": [0.59, 2.17, 5.54], "Al8": [0.78, 8.47, 2.14], "Al13": [10.07, 8.06, 4.76], "Al18": [10.51, 7.26, 10.05], "Al22": [1.83, 7.78, 5.3], "Al23": [1.27, 6.17, 7.34], "Al28": [2.52, 4.11, 8.72], "Al30": [2.0, 10.81, 5.29], "Al36": [2.02, 4.82, 4.96], "Al47": [10.17, 5.14, 5.41], "N48": [0.46, 3.68, 4.55], "N57": [0.77, 6.21, 5.41], "O65": [2.26, 1.77, 6.05], "O66": [2.12, 5.89, 8.99], "O72": [2.99, 9.33, 5.46], "O75": [9.22, 2.04, 3.61], "O78": [7.48, 7.55, 4.02], "O87": [0.21, 8.71, 0.29], "O89": [1.38, 10.36, 7.0], "O90": [1.95, 7.76, 7.09], "O92": [9.27, 4.7, 3.54], "O95": [3.27, 6.94, 4.73], "O96": [3.12, 11.29, 3.76], "O103": [2.01, 4.53, 6.96], "O108": [0.88, 8.63, 4.07], "O110": [9.14, 6.77, 5.73], "Ga112": [4.71, 5.57, 6.52]}}]}